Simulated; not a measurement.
{"material": "amorphous Si₁O₁.₇₁N₀.₁₉ on monolayer MoS₂", "family": "amorphous insulators on monolayer channels", "design": {"channel": "MoS2", "host": "Si", "guest": null, "share": 0.4, "nitrogen": 0.1}, "what": "one periodic stack of amorphous Si₁O₁.₇₁N₀.₁₉ and monolayer MoS₂, with two interfaces", "formula": "Mo12H8N8O80S24Si44", "method": "A stack is periodic, with one perfect trigonal prismatic sheet of 12 formula units between the two faces of a film of the insulator. The film was melted and quenched alone by the learned potential PET-MAD, with every mass set to 25 u, and four hydrogens on each face, which extra anions balance (two H₂O in an oxide). Restraints kept it within 21 Å, the anions apart, and each hydrogen on an anion near its face. That potential, with D3's dispersion, laid the sheet on the film and set the stack's height. Then r²SCAN+rVV10 relaxed its atoms for up to about eight steps at Γ, and r²SCAN at one other k-point lined up the sheet and the film's middle by the potentials at their atoms. The insulator's edges are medians over 6 cells of the glass alone, which PET-MAD quenched and r²SCAN relaxed. They are from PBE0 with 1/ε∞ of exact exchange, in one snapshot of PET-MAD's zero-point and 300 K vibrations. The sheet is cut from the 2H crystal, as r²SCAN+rVV10 relaxes that. Its edges are the free sheet's in HSE06, each moved as spin–orbit coupling moves r²SCAN's. The code is our DFT code, but for the crystal, the spin–orbit shifts and the glass's ε∞, which are VASP's.", "check_against_measurements": {"summary": "This method failed its check, against 20 barriers for holes by photoemission on MoS₂ and WS₂ of one or more layers. A change of insulator was 1.31 eV off (root mean square), where 0.5 was allowed and predicting no change gives 1.28. The values were 1.0 eV off, and the worst, one each of TiO₂ and ZnO, 2.5 eV. Three changes of channel on silica were 0.95 eV off, against 0.57. Six conduction edges by internal photoemission were from 0.4 eV too low to 1.4 eV too high. These figures are from before hydrogen was tethered to the anions in the melt. The channel's gap, which the barrier for electrons subtracts, is unchecked, as are the density, the permittivity and the bonds.", "properties": {}}, "caveats": ["The barriers rest on the dipoles of the film's faces, which the potential and the assumed amount of hydrogen set, and the standard errors leave that out. The potential feels no long-range field, and nothing keeps a film unpolarised. So a stack's barriers are for the film's middle, between faces whose own can differ by 2 eV. An insulator that is grown on a sheet may meet it quite differently, and its screening of the sheet's gap isn't included.", "A stack has a gap if r²SCAN gives it over 0.3 eV at its one k-point. The others are averaged in, and the mean is unsound if they are the majority.", "By our own rule, a cell is partly crystallised if its cations' strongest Bragg peak is over half a perfect crystal's. Glassy ones have 0.15 to 0.4 of it, and some lie between.", "The hybrid's gaps of these glasses can miss those of real films by about 2 eV either way. Silica's is 9.9 eV against a measured 8.9 (Afanas'ev and Stesmans, 2000).", "The quick quench leaves defects in some films, such as molecules of water, or silicon with under four anions."], "against_photoemission": "This very pair wasn't compared. In the check's SiO₂ on monolayer MoS₂, the insulator's conduction edge over the channel's valence edge is 1.41 eV above one group's measured value. In the check's SiO₂ on multilayer MoS₂, the insulator's conduction edge over the channel's valence edge is 0.97 eV above one group's measured value. Nitrogen moves the valence edge, and this design may miss by another amount.", "this_stack": {"electron_barrier_ev": 3.205, "hole_barrier_ev": 3.253, "r2scan_gap_at_one_k_point_ev": 1.706}, "mean_of_all_stacks": {"electron_barrier_ev": 3.28, "hole_barrier_ev": 3.178, "percent_with_a_gap": 87.5}, "partly_crystallised": false, "strongest_bragg_peak_of_the_cations": 0.253, "closest_pair_across_without_hydrogen": {"atoms": "S–O", "angstrom": 3.12}, "hydrogens_on_no_anion": 0, "oxygens_with_two_or_more_hydrogens": 0, "silicons_with_under_four_anions": 2, "quench_ps": 13.8, "structure_from_learned_potential": {"lattice_angstrom": [[11.0, 0.0, 0.0], [-5.5, 9.526, 0.0], [0.0, 0.0, 28.777]], "sites_fractional": [["Mo", 0.1771, 0.6704, 0.0564], ["S", 0.8436, 0.3382, 0.0021], ["S", 0.8448, 0.3384, 0.1099], ["Mo", 0.3432, 0.0044, 0.0566], ["S", 0.011, 0.6721, 0.0023], ["S", 0.0104, 0.6718, 0.1103], ["Mo", 0.1765, 0.1714, 0.0556], ["S", 0.8443, 0.8383, 0.0021], ["S", 0.8443, 0.8394, 0.1103], ["Mo", 0.3441, 0.5055, 0.0557], ["S", 0.0101, 0.171, 0.0016], ["S", 0.0099, 0.1715, 0.1096], ["Mo", 0.5116, 0.838, 0.0567], ["S", 0.1773, 0.505, 0.0019], ["S", 0.1772, 0.5037, 0.11], ["Mo", 0.5114, 0.3386, 0.0556], ["S", 0.1771, 0.004, 0.0022], ["S", 0.1764, 0.0056, 0.1102], ["Mo", 0.6775, 0.6725, 0.0565], ["S", 0.3443, 0.3386, 0.0016], ["S", 0.3456, 0.3394, 0.1088], ["Mo", 0.8443, 0.0051, 0.0559], ["S", 0.5117, 0.6727, 0.0023], ["S", 0.5101, 0.671, 0.1103], ["Mo", 0.6773, 0.1708, 0.0562], ["S", 0.3451, 0.838, 0.0033], ["S", 0.3438, 0.8377, 0.1105], ["Mo", 0.844, 0.5053, 0.0562], ["S", 0.5096, 0.1697, 0.0024], ["S", 0.511, 0.1723, 0.1102], ["Mo", 0.0104, 0.8385, 0.0562], ["S", 0.6784, 0.5076, 0.0024], ["S", 0.6772, 0.5052, 0.1102], ["Mo", 0.0111, 0.3376, 0.0557], ["S", 0.677, 0.0043, 0.0023], ["S", 0.6785, 0.0054, 0.1104], ["N", 0.3832, 0.805, 0.8166], ["Si", 0.5039, 0.9677, 0.8029], ["O", 0.1043, 0.2708, 0.8833], ["O", 0.2913, 0.2701, 0.5225], ["Si", 0.2554, 0.6211, 0.2925], ["O", 0.8338, 0.1853, 0.5559], ["Si", 0.5446, 0.9864, 0.6976], ["Si", 0.5213, 0.8973, 0.277], ["O", 0.4177, 0.4015, 0.2655], ["O", 0.1816, 0.1071, 0.8393], ["O", 0.7558, 0.9208, 0.5421], ["O", 0.0031, 0.7723, 0.4506], ["O", 0.6898, 0.3496, 0.8235], ["N", 0.3455, 0.8017, 0.2848], ["Si", 0.9724, 0.9368, 0.3047], ["Si", 0.0719, 0.3228, 0.4328], ["Si", 0.6948, 0.153, 0.5267], ["O", 0.1317, 0.827, 0.8286], ["Si", 0.6068, 0.3968, 0.8587], ["N", 0.4039, 0.043, 0.8324], ["O", 0.9708, 0.3862, 0.4476], ["O", 0.262, 0.8288, 0.9012], ["N", 0.2054, 0.3287, 0.6605], ["O", 0.8131, 0.7935, 0.2987], ["Si", 0.0004, 0.6945, 0.8057], ["Si", 0.3477, 0.0378, 0.6328], ["Si", 0.3422, 0.1491, 0.8359], ["O", 0.0886, 0.5644, 0.2917], ["O", 0.759, 0.0252, 0.3981], ["O", 0.5106, 0.9891, 0.4242], ["Si", 0.8586, 0.4028, 0.4144], ["N", 0.9455, 0.3415, 0.6383], ["Si", 0.5931, 0.3081, 0.5806], ["O", 0.2831, 0.8623, 0.4753], ["O", 0.154, 0.0141, 0.4908], ["O", 0.6503, 0.2703, 0.5333], ["O", 0.0789, 0.7694, 0.5354], ["O", 0.3219, 0.7203, 0.4128], ["O", 0.2252, 0.8953, 0.6075], ["O", 0.835, 0.1068, 0.314], ["Si", 0.5602, 0.6597, 0.4603], ["Si", 0.855, 0.3945, 0.8228], ["O", 0.6669, 0.0163, 0.8195], ["O", 0.4393, 0.3137, 0.8433], ["O", 0.6073, 0.5469, 0.7667], ["O", 0.3327, 0.4926, 0.5691], ["Si", 0.8893, 0.4646, 0.6351], ["Si", 0.0892, 0.3708, 0.6735], ["O", 0.2827, 0.1218, 0.6585], ["Si", 0.1328, 0.8562, 0.4872], ["O", 0.3917, 0.577, 0.7357], ["Si", 0.2705, 0.392, 0.2517], ["O", 0.0767, 0.2109, 0.4683], ["O", 0.2417, 0.6782, 0.571], ["O", 0.7225, 0.25, 0.4011], ["O", 0.8691, 0.7193, 0.7975], ["O", 0.8775, 0.5017, 0.6893], ["O", 0.6585, 0.5614, 0.8548], ["Si", 0.3342, 0.5878, 0.3946], ["O", 0.5254, 0.4055, 0.5688], ["O", 0.8935, 0.17, 0.2295], ["O", 0.1071, 0.4909, 0.71], ["O", 0.7327, 0.3938, 0.6129], ["O", 0.0204, 0.0308, 0.2589], ["O", 0.8523, 0.9955, 0.7609], ["O", 0.9343, 0.4676, 0.3651], ["O", 0.9518, 0.2059, 0.7044], ["O", 0.0628, 0.2275, 0.7918], ["N", 0.6132, 0.0579, 0.2613], ["O", 0.8121, 0.5046, 0.4404], ["Si", 0.4071, 0.8413, 0.4509], ["Si", 0.4097, 0.4247, 0.5395], ["O", 0.5122, 0.7575, 0.5772], ["O", 0.2949, 0.5507, 0.2498], ["O", 0.6151, 0.3498, 0.9112], ["Si", 0.8789, 0.703, 0.324], ["O", 0.8641, 0.0576, 0.6243], ["Si", 0.9811, 0.5109, 0.7309], ["Si", 0.4877, 0.5011, 0.7268], ["Si", 0.8435, 0.6657, 0.4331], ["O", 0.4746, 0.1567, 0.6009], ["Si", 0.1381, 0.7401, 0.5831], ["O", 0.9731, 0.0097, 0.3537], ["O", 0.5446, 0.8391, 0.6963], ["Si", 0.1376, 0.147, 0.5073], ["N", 0.5201, 0.7898, 0.481], ["N", 0.1818, 0.2779, 0.2074], ["O", 0.5321, 0.0293, 0.7499], ["O", 0.7361, 0.1353, 0.475], ["Si", 0.588, 0.8639, 0.5348], ["O", 0.6827, 0.788, 0.8154], ["Si", 0.7033, 0.6548, 0.8073], ["O", 0.9489, 0.5575, 0.8392], ["O", 0.2286, 0.4497, 0.4239], ["O", 0.8503, 0.5641, 0.2976], ["O", 0.8957, 0.3867, 0.7692], ["Si", 0.0622, 0.1571, 0.8415], ["Si", 0.999, 0.1305, 0.7453], ["Si", 0.7733, 0.9568, 0.8121], ["O", 0.0094, 0.2463, 0.3839], ["O", 0.6895, 0.1091, 0.6738], ["Si", 0.287, 0.8569, 0.8453], ["O", 0.5692, 0.7852, 0.2895], ["Si", 0.2538, 0.2296, 0.6887], ["O", 0.5557, 0.5976, 0.679], ["O", 0.4909, 0.6181, 0.4085], ["Si", 0.3544, 0.6375, 0.5907], ["Si", 0.9272, 0.4732, 0.3088], ["Si", 0.6776, 0.0969, 0.423], ["O", 0.7251, 0.6972, 0.4561], ["O", 0.3449, 0.6383, 0.6468], ["O", 0.0043, 0.613, 0.6107], ["O", 0.8334, 0.3268, 0.2828], ["O", 0.1308, 0.2977, 0.2856], ["O", 0.0274, 0.0983, 0.5505], ["O", 0.0414, 0.8371, 0.3159], ["O", 0.3979, 0.3313, 0.7207], ["O", 0.0458, 0.6612, 0.756], ["Si", 0.8747, 0.0645, 0.5675], ["Si", 0.8469, 0.1694, 0.6563], ["Si", 0.8941, 0.0977, 0.3635], ["O", 0.1262, 0.1161, 0.7244], ["O", 0.8712, 0.2944, 0.86], ["O", 0.4879, 0.5273, 0.4956], ["Si", 0.7835, 0.1638, 0.2701], ["O", 0.5647, 0.9985, 0.5411], ["O", 0.3009, 0.5724, 0.34], ["Si", 0.4574, 0.6713, 0.6881], ["O", 0.9055, 0.0256, 0.8494], ["O", 0.4163, 0.9757, 0.6683], ["O", 0.8337, 0.6797, 0.3775], ["Si", 0.0431, 0.184, 0.2434], ["H", 0.2123, 0.2604, 0.1765], ["H", 0.4876, 0.4909, 0.2777], ["H", 0.2874, 0.8496, 0.2834], ["H", 0.6656, 0.802, 0.2915], ["H", 0.198, 0.3507, 0.8826], ["H", 0.3326, 0.8161, 0.9165], ["H", 0.6772, 0.3132, 0.9166], ["H", 0.962, 0.3188, 0.8727]]}, "structure_after_r2scan": {"lattice_angstrom": [[11.0, 0.0, 0.0], [-5.5, 9.526, 0.0], [0.0, 0.0, 28.777]], "sites_fractional": [["Mo", 0.2085, 0.6747, 0.058], ["S", 0.8749, 0.3418, 0.0036], ["S", 0.8759, 0.3417, 0.1123], ["Mo", 0.3753, 0.0085, 0.0581], ["S", 0.0421, 0.6749, 0.0037], ["S", 0.0423, 0.6753, 0.1123], ["Mo", 0.2085, 0.1748, 0.0576], ["S", 0.8752, 0.841, 0.0036], ["S", 0.8755, 0.8418, 0.1122], ["Mo", 0.3753, 0.5087, 0.0577], ["S", 0.0416, 0.1745, 0.0034], ["S", 0.0404, 0.1738, 0.1114], ["Mo", 0.5425, 0.8417, 0.0583], ["S", 0.2086, 0.5085, 0.0035], ["S", 0.2084, 0.5078, 0.1121], ["Mo", 0.5432, 0.342, 0.0576], ["S", 0.2088, 0.0082, 0.0035], ["S", 0.2085, 0.0087, 0.1122], ["Mo", 0.7088, 0.6749, 0.0582], ["S", 0.3758, 0.342, 0.0033], ["S", 0.3767, 0.3422, 0.1114], ["Mo", 0.8748, 0.0077, 0.0576], ["S", 0.5426, 0.6755, 0.0038], ["S", 0.5417, 0.6745, 0.1124], ["Mo", 0.7089, 0.1747, 0.0581], ["S", 0.3761, 0.8417, 0.0043], ["S", 0.3752, 0.8416, 0.1124], ["Mo", 0.8757, 0.5087, 0.0581], ["S", 0.5423, 0.1742, 0.0039], ["S", 0.5424, 0.1754, 0.1123], ["Mo", 0.0422, 0.8417, 0.0579], ["S", 0.7101, 0.5098, 0.0039], ["S", 0.7089, 0.5081, 0.1124], ["Mo", 0.0419, 0.3416, 0.0577], ["S", 0.7082, 0.008, 0.0037], ["S", 0.7092, 0.0083, 0.1124], ["N", 0.3732, 0.804, 0.8178], ["Si", 0.4928, 0.9648, 0.8025], ["O", 0.0894, 0.266, 0.8834], ["O", 0.2824, 0.27, 0.5212], ["Si", 0.2541, 0.6271, 0.2909], ["O", 0.8228, 0.1841, 0.5561], ["Si", 0.5343, 0.9827, 0.6968], ["Si", 0.5217, 0.9002, 0.2728], ["O", 0.4171, 0.408, 0.2706], ["O", 0.1705, 0.1059, 0.8388], ["O", 0.7468, 0.9201, 0.542], ["O", 0.9949, 0.7712, 0.4497], ["O", 0.6782, 0.3468, 0.8233], ["N", 0.346, 0.8066, 0.2811], ["Si", 0.9692, 0.936, 0.3054], ["Si", 0.0645, 0.322, 0.431], ["Si", 0.6846, 0.1517, 0.5263], ["O", 0.1204, 0.8238, 0.8289], ["Si", 0.5933, 0.3944, 0.8575], ["N", 0.3923, 0.0415, 0.8309], ["O", 0.9637, 0.3851, 0.4464], ["O", 0.2528, 0.8364, 0.9021], ["N", 0.1965, 0.3281, 0.6611], ["O", 0.8104, 0.7935, 0.2974], ["Si", 0.9892, 0.692, 0.8059], ["Si", 0.3379, 0.0365, 0.6325], ["Si", 0.3311, 0.1482, 0.8334], ["O", 0.0872, 0.5708, 0.2912], ["O", 0.7516, 0.0241, 0.398], ["O", 0.5029, 0.9885, 0.4238], ["Si", 0.852, 0.4017, 0.4131], ["N", 0.9361, 0.3401, 0.6385], ["Si", 0.5832, 0.3068, 0.5802], ["O", 0.2752, 0.8629, 0.4748], ["O", 0.1441, 0.0129, 0.4902], ["O", 0.6396, 0.2687, 0.5327], ["O", 0.0702, 0.7685, 0.5347], ["O", 0.3135, 0.7196, 0.4127], ["O", 0.2148, 0.8947, 0.6069], ["O", 0.8251, 0.1025, 0.3132], ["Si", 0.5525, 0.659, 0.4597], ["Si", 0.8433, 0.3918, 0.8225], ["O", 0.6567, 0.0161, 0.8187], ["O", 0.428, 0.3132, 0.8399], ["O", 0.5965, 0.5463, 0.7665], ["O", 0.323, 0.4915, 0.5682], ["Si", 0.8804, 0.4633, 0.6346], ["Si", 0.0792, 0.3686, 0.674], ["O", 0.2741, 0.1204, 0.659], ["Si", 0.1242, 0.8554, 0.4865], ["O", 0.3805, 0.5754, 0.7354], ["Si", 0.2716, 0.3963, 0.2538], ["O", 0.0694, 0.2097, 0.4662], ["O", 0.2333, 0.6784, 0.5703], ["O", 0.7153, 0.2488, 0.4003], ["O", 0.8583, 0.7175, 0.7975], ["O", 0.8683, 0.5014, 0.6887], ["O", 0.6478, 0.5598, 0.8546], ["Si", 0.328, 0.5893, 0.3936], ["O", 0.5156, 0.4043, 0.5685], ["O", 0.8981, 0.1697, 0.2289], ["O", 0.0968, 0.4895, 0.71], ["O", 0.7234, 0.3922, 0.6123], ["O", 0.0246, 0.0337, 0.2606], ["O", 0.841, 0.9928, 0.7604], ["O", 0.9286, 0.4663, 0.3638], ["O", 0.9418, 0.2033, 0.704], ["O", 0.0513, 0.2252, 0.7914], ["N", 0.6152, 0.0599, 0.256], ["O", 0.8053, 0.5033, 0.4392], ["Si", 0.3991, 0.841, 0.4506], ["Si", 0.4006, 0.4239, 0.5387], ["O", 0.503, 0.7562, 0.5768], ["O", 0.2916, 0.5527, 0.249], ["O", 0.5944, 0.3473, 0.9106], ["Si", 0.8739, 0.7015, 0.3233], ["O", 0.8569, 0.0571, 0.6238], ["Si", 0.9702, 0.5093, 0.7307], ["Si", 0.4758, 0.4985, 0.727], ["Si", 0.8355, 0.664, 0.4321], ["O", 0.4646, 0.1559, 0.6006], ["Si", 0.1289, 0.7394, 0.5825], ["O", 0.9649, 0.0077, 0.354], ["O", 0.5348, 0.8356, 0.6952], ["Si", 0.1286, 0.1467, 0.506], ["N", 0.5126, 0.7894, 0.4805], ["N", 0.1905, 0.2798, 0.2094], ["O", 0.5201, 0.0237, 0.7491], ["O", 0.7277, 0.1347, 0.4748], ["Si", 0.579, 0.8629, 0.5344], ["O", 0.6713, 0.7866, 0.815], ["Si", 0.6926, 0.6537, 0.8072], ["O", 0.9369, 0.5545, 0.8391], ["O", 0.2208, 0.4486, 0.4213], ["O", 0.8457, 0.563, 0.2965], ["O", 0.8837, 0.3847, 0.7686], ["Si", 0.0509, 0.1548, 0.8412], ["Si", 0.9882, 0.1275, 0.7451], ["Si", 0.7619, 0.9553, 0.8117], ["O", 0.0002, 0.2456, 0.3821], ["O", 0.6797, 0.1057, 0.6732], ["Si", 0.2768, 0.8569, 0.8458], ["O", 0.5677, 0.787, 0.2854], ["Si", 0.2436, 0.2276, 0.689], ["O", 0.5427, 0.5919, 0.6786], ["O", 0.4837, 0.6183, 0.4079], ["Si", 0.345, 0.6364, 0.59], ["Si", 0.9255, 0.4744, 0.3075], ["Si", 0.6701, 0.0962, 0.4227], ["O", 0.7169, 0.6947, 0.4554], ["O", 0.3341, 0.6353, 0.6461], ["O", 0.9958, 0.6117, 0.6101], ["O", 0.8375, 0.3283, 0.2807], ["O", 0.1283, 0.3021, 0.2862], ["O", 0.0183, 0.1004, 0.5491], ["O", 0.0369, 0.8357, 0.3172], ["O", 0.3862, 0.3283, 0.7217], ["O", 0.0344, 0.6591, 0.756], ["Si", 0.8656, 0.0642, 0.567], ["Si", 0.8373, 0.1676, 0.6559], ["Si", 0.8851, 0.0955, 0.3627], ["O", 0.1153, 0.1127, 0.7243], ["O", 0.86, 0.2906, 0.859], ["O", 0.48, 0.5267, 0.4951], ["Si", 0.7845, 0.1643, 0.2678], ["O", 0.5546, 0.9969, 0.5406], ["O", 0.3011, 0.5804, 0.3385], ["Si", 0.4463, 0.6676, 0.6875], ["O", 0.8939, 0.0235, 0.8489], ["O", 0.4071, 0.9727, 0.6671], ["O", 0.8248, 0.6774, 0.3764], ["Si", 0.0477, 0.1863, 0.244], ["H", 0.228, 0.2583, 0.1807], ["H", 0.4844, 0.4962, 0.2842], ["H", 0.2896, 0.8563, 0.2795], ["H", 0.6635, 0.8026, 0.2874], ["H", 0.185, 0.339, 0.888], ["H", 0.3237, 0.8281, 0.919], ["H", 0.6382, 0.2921, 0.9169], ["H", 0.9496, 0.3169, 0.8731]]}, "definitions": "The barrier for holes is the channel's valence edge less the insulator's, and that for electrons is the insulator's conduction edge less the channel's. By our own rule, the glass's valence edge passes over one filled level for every 20 anions, which in oxides usually puts it 0.2 to 0.7 eV under the highest, and with nitrogen can put it further. Its conduction edge passes over up to as many empty levels that are spread over fewer than ten atoms.", "run_times": ["r²SCAN and HSE06 on the channel in our DFT code, 2 runs (3 to 12 atoms): 8 to 30 s each on 16 vCPUs (AMD EPYC, Intel Xeon).", "melt, quench and vibrations of the glass with PET-MAD, 6 runs (119 atoms): 1,652 to 2,579 s each on 4 vCPUs (AMD EPYC).", "r²SCAN relaxation of the glass in our DFT code, 6 runs (119 atoms): 101 to 241 s each on 16 vCPUs (AMD EPYC, Intel Xeon).", "levels of the glass in our DFT code, once with HSE06 and twice with dielectric-dependent PBE0, 6 runs (119 atoms): 208 to 285 s each on 16 vCPUs (AMD EPYC).", "melt and quench of the film with PET-MAD, 16 runs (140 atoms): 854 to 2,602 s each on 4 vCPUs (AMD EPYC, Intel Xeon).", "relaxation of the sheet on the film with PET-MAD and D3, 16 runs (176 atoms): 262 to 558 s each on 4 vCPUs (Intel Xeon).", "r²SCAN+rVV10 relaxation of the stack in our DFT code, 16 runs (176 atoms): 67 to 221 s each on 16 vCPUs (AMD EPYC, Intel Xeon)."]}